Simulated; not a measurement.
{"formula": "BaZrO3", "space_group": "Pm-3m", "property": "second-order optical susceptibility", "method": {"name": "the symmetry of the structure as r²SCAN relaxed it, within 0.03 Å", "program": "dft", "known_error": "It is exact for that structure, but the relaxation can lose a weak distortion, and can't find one that the starting structure's symmetry forbids."}, "notes": ["The remaining notes are on the crystal's structure and ground state.", "The gap in r²SCAN is typically 20 to 30% too narrow, by our tests."], "structure": {"cell": {"a": 4.205}, "sites": [["Ba", "1a", 0, 0, 0], ["Zr", "1b", 0.5, 0.5, 0.5], ["O", "3c", 0, 0.5, 0.5]], "relaxed_in": "r²SCAN", "starting_structure": "a calculated one from the Open Quantum Materials Database"}, "values": {"powder_d_pm_per_V": 0.0, "largest_d_with_pump_and_harmonic_polarised_alike_pm_per_V": 0.0}, "ground_state": {"method": "r²SCAN", "program": "dft", "energy_above_hull_meV_per_atom": 0, "magnetic_order": "none"}, "notes_on_the_results": {"notes": ["It is zero, since the crystal has an inversion centre.", "The remaining notes are on the crystal's structure and ground state.", "The crystal's relaxation began in space group P4mm with 5 atoms in the primitive cell, and ended within 0.03 Å of the higher symmetry of space group Pm-3m."]}}